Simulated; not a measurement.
{"formula": "BaAg2SiSe2S2", "space_group": "C2", "property": "Bader charges", "method": {"name": "r²SCAN+rVV10, with Bader's analysis of the density", "program": "our DFT code", "known_error": "In our tests on over 100 crystals, our DFT code's and VASP's mean charges of an element differed by 0.01 e in the median, and by about 0.3 e at most, in perchlorates, where our DFT code's match a calculation with all the electrons."}, "notes": ["A Bader charge is not an oxidation state: in a salt it's usually smaller, and in an alloy it also counts how the atoms share the space.", "Our own script averages the atoms' charges, and gives any maximum of the density on a bond between two like atoms of a non-metal or metalloid to those atoms.", "The remaining notes are on the crystal's structure and ground state.", "r²SCAN+rVV10 puts Cu's and Ag's filled d levels too high, so such a compound's gap is typically 0.6 to 1.1 eV too narrow, and can close."], "values": {"mean_charges_e": {"Ag": 0.34, "Ba": 1.5, "Si": 2.48, "Se": -1.09, "S": -1.24}, "mean_basin_volumes_Å3": {"Ag": 21.6, "Ba": 26.4, "Si": 6.8, "Se": 30.9, "S": 27.6}}, "structure": {"cell": {"a": 10.534, "b": 6.846, "c": 7.009, "beta": 130.06}, "sites": [["Ag", "4c", 0.197, 0, 0.6848], ["Ba", "2a", 0, 0.0231, 0], ["Si", "2b", 0, 0.4932, 0.5], ["Se", "4c", 0.1475, 0.6894, 0.8432], ["S", "4c", 0.1583, 0.3188, 0.48]], "relaxed_in": "r²SCAN+rVV10", "starting_structure": "a calculated one from the Open Quantum Materials Database"}, "ground_state": {"method": "r²SCAN+rVV10", "program": "our DFT code", "energy_above_hull_meV_per_atom": 12, "magnetic_order": "none"}, "run_times": {"this_property": ["Our DFT code, r²SCAN+rVV10 single point with Bader charges (8 atoms, 192 k-points): 37 s on 4 vCPUs (AMD EPYC)."]}}